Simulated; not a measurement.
{"subject": "A step of wet etching: the Si–Ge bond of SiH(OH)₂–GeH₃, attacked in water by H₃O⁺ (hydrolysis), with 3 further water molecules", "context": "The cluster is a free molecule that stands for one site of SiGe, with no lattice to hold it. The etchant is met in acid baths. Clusters and etchants are crossed systematically, so this needn't be a workable etch, and one step's rate isn't a film's etch rate.", "cluster_smiles": "O[SiH:1](O)[GeH3:2]", "etchant_smiles": "[OH3+:3]", "numbered_atoms": "1 is the centre, 2 leaves it, and 3 or an atom like it attacks. Protons on N, O, S and halogens are free to move, so the names are of the starting forms.", "total_charge": 1, "method": {"search": "A learned potential (OrbMol-v2), with a correction for the solvent that we fitted to DFT, searched at random for the complexes, intermediates and saddles, with protons passing directly or by way of the other molecules. It kept only paths on which the named etchant breaks the named bond, though a water may bind the centre too, and which leave the cluster's other bonds whole. So an attack by another of the molecules, on another bond or on a capping group may be faster. Most of that search ran on a quicker network that we taught to copy the potential, which then refined the lowest. All structures are closed shells, so no path by way of radicals, or of the solid's own electrons and holes, was searched.", "structures_and_vibrations": "B3LYP-D4 in PySCF, in a C-PCM continuum of water with SMD's radii (but at least 2 Å for metals), then converged the lowest candidates, followed each saddle downhill to both its ends by relaxations in short steps, and gave the vibrations, by differences of its forces. Its basis is def2-SVP on H to F, and def2-TZVP on heavier atoms without the main groups' f functions, with diffuse functions on N, chalcogens and halogens. Every structure, vibration and energy here is from DFT or beyond. ", "energies": "Final energies are single points by PySCF, in the def2-TZVPD basis with density fitting, in SMD's continuum of water at 25 °C, with SMD18's radii for Br and I and at least 2 Å for each metal. Elements past Kr have def2's scalar-relativistic core potentials, and there is no other relativity, no spin–orbit coupling and no counterpoise correction. The second continuum is C-PCM, with 1.2 times the van der Waals radii (1.32 Å for H, and at least 2.4 Å for metals) and no surface tensions. The values in a vacuum are on the same structures. There most ions with two or more negative charges don't bind their last electrons, which only the basis holds in. CCSD(T) is a composite estimate of its basis limit in a vacuum, with ωB97M-V's solvation energy added: Hartree–Fock in quadruple zeta, MP2's correlation extrapolated from triple and quadruple zeta (both by PySCF), and Psi4's DLPNO-CCSD(T) less its local MP2 in triple zeta, with its normal cut-offs, but for a tight one on pairs and looser ones on triples. The bases are jun-cc-pV(n+d)Z for H, B to F and Al to Cl, cc-pwCVnZ for the d block, and aug-cc-pwCVnZ less its highest diffuse shell for the heavier p block, with core potentials from Cu on. The d block's outer cores and the heavier p block's d shells are correlated, and other cores are frozen. On 14 small reactions of ours, the local approximation was 0.014 eV (0.6% of their mean size) from canonical CCSD(T) on average, and at most 0.04 eV (3%), and bound every complex a little too weakly.", "charges_and_bond_orders": "Charges, Wiberg's bond orders (both in intrinsic atomic orbitals) and frontier levels are ωB97M-V's in SMD. Atoms are numbered by their lines in that point's own structure, and angles are in degrees.", "free_energies": "A free energy adds to each method's energy the zero-point and thermal terms of a rigid rotor and harmonic oscillator, with Grimme's free-rotor entropy for soft modes, at 1 mol/L. Each state is the lowest arrangement that was found for it, with no symmetry number or entropy of conformers, so values are for one bond. Changes of conformer and of hydrogen bonds, the moves of protons away from an intermediate's centre or within the reactants' and products' complexes, and a metal's uptake of water are all taken to be fast.", "barriers_and_rates": "The barrier is the largest rise in free energy along the path, from the separate reactants, their complex, or any intermediate that is reached before that rise's top. B3LYP-D4, with estimated thermal terms, judges which minima off the path are so reached. But where such a minimum seemed deep enough to raise the barrier, and its way in lay within about 30 kJ/mol of that top, ωB97M-V at 25 °C settles it for all methods. Every method's barrier is along the path that is lowest by ωB97M-V, which needn't be its own lowest. Rates are Eyring's, with no tunnelling or recrossing. The continuum is that of pure water at 25 °C at every temperature, which is a rough stand-in for a hot or concentrated bath, and its own entropy is counted in the energy. Bringing molecules together costs a gas's entropy here, so a barrier from the separate reactants probably grows too fast with temperature, by roughly 15 kJ/mol in 100 K, and these rates give no reliable activation energy."}, "known_errors": "These calculations missed their check against measurements, in every method. On 31 measured rates of molecules in water, ωB97M-V's barriers are 13 kJ/mol (17%) off on average, which is over a hundredfold in rate. It orders 49 of 53 clearly different pairs of molecules' rates rightly, but its differences are about as far off as the measured ones are large. Against 19 etch rates of Si, Ge and their compounds, each taken as one site's barrier, it's 27 kJ/mol (30%) off, and orders only 16 of 21 clear pairs rightly, so it doesn't predict selectivities. Its 22 activation energies are 30 kJ/mol (51%) too low on average. No molecule tested an oxidation, fluoride's attack on Si, or any bond of Si or Ge but Si–O, and nothing tested HfO₂, ZrO₂, a low-k film or any III–V compound but AlN. For bonds of Ge, ωB97M-V rightly makes SiGe slower than Si in TMAH, but with a barrier 40 kJ/mol (46%) too high. That of Ge in H₂O₂ is 57 (83%) too high, which wrongly makes it slower than Si there, though it really etches far faster. H₃O⁺ has to stay beside the bond, and one of its own few waters attacks, so its barrier is probably higher than in a bath. Water's own path also runs in such a bath, so a barrier above water's doesn't mean that this etchant slows the step. In our own tests, three new searches in place of the one, with an earlier and less thorough way of following them up, moved 102 barriers by 4 kJ/mol (6%) on average, 13 of them by over 10, and by at most 26. Converging and vibrating the structures again in a triple-zeta basis on every atom moved 21 smaller cases' barriers by 1.2 kJ/mol (1.4%) on average, and by at most 4. The forces leave out the grid's response. Adding it, on a finer grid, moved 34 structures' free energies by 0.3 kJ/mol on average (0.4% of a typical barrier), and by at most 3.", "separate_reactants": {"about": "The zero of every level is the cluster alone at 1 mol/L, and the etchant together with its waters at 1 mol/L, each in the continuum.", "cluster": {"centre": "Si2", "centre's_charge": 1.28, "centre's_neighbours": [{"atoms": "Si2–Ge4", "group": "GeH₃, which leaves", "length_ang": 2.392, "bond_order": 0.92, "charge": 0.14}, {"atoms": "Si2–O1", "group": "OH", "length_ang": 1.658, "bond_order": 0.75, "charge": -0.91, "hydrogen_bonds_accepted": 0, "angle_from_the_leaving_atom": 110}, {"atoms": "Si2–O3", "group": "OH", "length_ang": 1.658, "bond_order": 0.75, "charge": -0.91, "hydrogen_bonds_accepted": 0, "angle_from_the_leaving_atom": 111}, {"atoms": "Si2–H6", "group": "H", "length_ang": 1.477, "bond_order": 0.89, "charge": -0.18, "angle_from_the_leaving_atom": 115}], "highest_filled_eV": -9.667, "lowest_empty_eV": 0.887}, "etchant_with_its_waters": {"molecules": "H₃O⁺ + 3 H₂O", "highest_filled_eV": -12.24, "imaginary_modes_counted_as_real_per_cm": ["30i"]}}, "mechanism": "direct: no adduct of the new group was found to lie on the path", "lowest_path_found": [{"point": "the reactants' complex", "molecules": "GeSiH₆O₂ + H₃O⁺ + 3 H₂O", "energy_without_thermal_terms_by_ωB97M-V_kJ_per_mol": -39.5, "centre": "Si2", "centre's_charge": 1.25, "centre's_neighbours": [{"atoms": "Si2–Ge4", "group": "GeH₃, which leaves", "length_ang": 2.387, "bond_order": 0.94, "charge": 0.17}, {"atoms": "Si2–O1", "group": "OH", "length_ang": 1.658, "bond_order": 0.76, "charge": -0.89, "hydrogen_bonds_accepted": 1, "angle_from_the_leaving_atom": 111}, {"atoms": "Si2–O3", "group": "OH", "length_ang": 1.669, "bond_order": 0.73, "charge": -0.88, "hydrogen_bonds_accepted": 1, "angle_from_the_leaving_atom": 105}, {"atoms": "Si2–H10", "group": "H", "length_ang": 1.48, "bond_order": 0.89, "charge": -0.18, "angle_from_the_leaving_atom": 116}]}, {"point": "saddle 1", "what": "Between the two ends of its descents, Si2–O8 forms, Si2–Ge4 breaks and H22 moves from O8 to O7.", "unstable_mode_per_cm": "99i", "that_mode_mostly_changes": ["Si2–Ge4"], "free_energy_at_25_C_kJ_per_mol": {"ωB97M-V": 121.4, "PBE0-D3(BJ)": 121.0, "r²SCAN-D4": 114.6, "LC-ωPBE-D3(BJ)": 139.6, "ωB97M-V in C-PCM": 138.5}, "energy_without_thermal_terms_by_ωB97M-V_kJ_per_mol": 58.0, "centre": "Si2", "centre's_charge": 1.6, "centre's_neighbours": [{"atoms": "Si2–Ge4", "group": "GeH₃, which leaves", "length_ang": 3.147, "bond_order": 0.28, "charge": -0.33}, {"atoms": "Si2–O1", "group": "OH", "length_ang": 1.644, "bond_order": 0.76, "charge": -0.9, "hydrogen_bonds_accepted": 0, "angle_from_the_leaving_atom": 84}, {"atoms": "Si2–O3", "group": "OH", "length_ang": 1.677, "bond_order": 0.67, "charge": -0.84, "hydrogen_bonds_accepted": 1, "angle_from_the_leaving_atom": 82}, {"atoms": "Si2–O8", "group": "OH", "length_ang": 1.7, "bond_order": 0.62, "charge": -0.84, "hydrogen_bonds_accepted": 1, "angle_from_the_leaving_atom": 180}, {"atoms": "Si2–H10", "group": "H", "length_ang": 1.465, "bond_order": 0.84, "charge": -0.2, "angle_from_the_leaving_atom": 78}], "other_changing_bonds": [{"atoms": "O7–H22", "length_ang": 1.06, "bond_order": 0.58}, {"atoms": "O8–H22", "length_ang": 1.427, "bond_order": 0.24}]}, {"point": "intermediate 1", "what": "an intermediate with the bond broken and a new group on the centre", "molecules": "SiH₄O₃ + GeH₃⁻ + 2 H₃O⁺ + H₂O", "free_energy_at_25_C_kJ_per_mol": {"ωB97M-V": 97.6, "PBE0-D3(BJ)": 94.4, "r²SCAN-D4": 86.4, "LC-ωPBE-D3(BJ)": 116.8, "ωB97M-V in C-PCM": 114.5}, "energy_without_thermal_terms_by_ωB97M-V_kJ_per_mol": 35.7, "centre": "Si2", "centre's_charge": 1.7, "centre's_neighbours": [{"atoms": "Si2–Ge4", "group": "GeH₃, which leaves", "length_ang": 4.197, "bond_order": 0, "charge": -0.3}, {"atoms": "Si2–O1", "group": "OH", "length_ang": 1.664, "bond_order": 0.68, "charge": -0.86, "hydrogen_bonds_accepted": 1, "angle_from_the_leaving_atom": 80}, {"atoms": "Si2–O3", "group": "OH", "length_ang": 1.632, "bond_order": 0.8, "charge": -0.9, "hydrogen_bonds_accepted": 0, "angle_from_the_leaving_atom": 90}, {"atoms": "Si2–O5", "group": "OH", "length_ang": 1.643, "bond_order": 0.73, "charge": -0.87, "hydrogen_bonds_accepted": 1, "angle_from_the_leaving_atom": 44}, {"atoms": "Si2–H10", "group": "H", "length_ang": 1.465, "bond_order": 0.87, "charge": -0.19, "angle_from_the_leaving_atom": 153}]}, {"point": "saddle 2", "what": "Between the two ends of its descents, H16 moves from O7 to O5 and H17 moves from O5 to Ge4.", "unstable_mode_per_cm": "923i", "that_mode_mostly_changes": ["O5–H17", "Ge4–H17"], "free_energy_at_25_C_kJ_per_mol": {"ωB97M-V": 98.5, "PBE0-D3(BJ)": 90.6, "r²SCAN-D4": 78.6, "LC-ωPBE-D3(BJ)": 111.8, "ωB97M-V in C-PCM": 111.8}, "energy_without_thermal_terms_by_ωB97M-V_kJ_per_mol": 43.9, "centre": "Si2", "centre's_charge": 1.69, "centre's_neighbours": [{"atoms": "Si2–Ge4", "group": "GeH₃, which leaves", "length_ang": 4.113, "bond_order": 0, "charge": -0.16}, {"atoms": "Si2–O1", "group": "OH", "length_ang": 1.669, "bond_order": 0.67, "charge": -0.86, "hydrogen_bonds_accepted": 1, "angle_from_the_leaving_atom": 82}, {"atoms": "Si2–O3", "group": "OH", "length_ang": 1.636, "bond_order": 0.79, "charge": -0.91, "hydrogen_bonds_accepted": 0, "angle_from_the_leaving_atom": 90}, {"atoms": "Si2–O5", "group": "OH", "length_ang": 1.632, "bond_order": 0.77, "charge": -0.9, "hydrogen_bonds_accepted": 1, "angle_from_the_leaving_atom": 42}, {"atoms": "Si2–H10", "group": "H", "length_ang": 1.467, "bond_order": 0.86, "charge": -0.2, "angle_from_the_leaving_atom": 153}], "other_changing_bonds": [{"atoms": "Ge4–H17", "length_ang": 1.924, "bond_order": 0.45}, {"atoms": "O5–H16", "length_ang": 1.36, "bond_order": 0.28}, {"atoms": "O5–H17", "length_ang": 1.173, "bond_order": 0.45}, {"atoms": "O7–H16", "length_ang": 1.094, "bond_order": 0.54}]}, {"point": "the products' complex", "molecules": "SiH₄O₃ + GeH₄ + H₃O⁺ + 2 H₂O", "energy_without_thermal_terms_by_ωB97M-V_kJ_per_mol": -120.8, "centre": "Si2", "centre's_charge": 1.69, "centre's_neighbours": [{"atoms": "Si2–Ge4", "group": "GeH₄, which leaves", "length_ang": 4.496, "bond_order": 0, "charge": 0.39}, {"atoms": "Si2–O1", "group": "OH", "length_ang": 1.659, "bond_order": 0.71, "charge": -0.87, "hydrogen_bonds_accepted": 1}, {"atoms": "Si2–O3", "group": "OH", "length_ang": 1.629, "bond_order": 0.8, "charge": -0.92, "hydrogen_bonds_accepted": 0}, {"atoms": "Si2–O7", "group": "OH", "length_ang": 1.651, "bond_order": 0.72, "charge": -0.89, "hydrogen_bonds_accepted": 1}, {"atoms": "Si2–H10", "group": "H", "length_ang": 1.468, "bond_order": 0.86, "charge": -0.2}]}], "barrier": {"range_over_the_methods_kJ_per_mol": 25.0, "that_range_as_percent_of_ωB97M-V's_barrier": 21, "by_ωB97M-V_it_runs": "from the separate reactants to saddle 1", "its_parts_by_ωB97M-V_kJ_per_mol": {"energy_in_a_vacuum": 230.2, "the_continuum": -172.2, "zero_point_energy": 8.2, "thermal_enthalpy": -5.5, "minus_T_times_entropy": 60.7}, "the_same_rise_by_the_structures'_B3LYP-D4_kJ_per_mol": 129.1}, "rates": [{"celsius": 25, "barrier_by_ωB97M-V_kJ_per_mol": 121.4, "log10_of_the_rate_per_second_with_1_mol_per_L_of_etchant": {"ωB97M-V": -8.5, "PBE0-D3(BJ)": -8.4, "r²SCAN-D4": -7.3, "LC-ωPBE-D3(BJ)": -11.7, "ωB97M-V in C-PCM": -11.5}, "log10_of_the_dilute_rate_constant_from_the_separate_reactants_by_ωB97M-V_L_per_mol_s": -8.5}, {"celsius": 80, "barrier_by_ωB97M-V_kJ_per_mol": 132.6, "log10_of_the_rate_per_second_with_1_mol_per_L_of_etchant": {"ωB97M-V": -6.8, "PBE0-D3(BJ)": -6.7, "r²SCAN-D4": -5.7, "LC-ωPBE-D3(BJ)": -9.4, "ωB97M-V in C-PCM": -9.3}}, {"celsius": 160, "barrier_by_ωB97M-V_kJ_per_mol": 149.0, "log10_of_the_rate_per_second_with_1_mol_per_L_of_etchant": {"ωB97M-V": -5.0, "PBE0-D3(BJ)": -4.9, "r²SCAN-D4": -4.2, "LC-ωPBE-D3(BJ)": -7.2, "ωB97M-V in C-PCM": -7.1}}], "another_path": {"mechanism": "associative: the centre takes a new group, and the bond breaks afterwards", "points": ["the reactants' complex", {"point": "saddle 3", "what": "Between the two ends of its descents, Si2–O8 forms, H21 moves from O7 to O6 and H22 moves from O8 to O7.", "unstable_mode_per_cm": "740i", "that_mode_mostly_changes": ["O7–H21", "O6–H21"], "free_energy_at_25_C_kJ_per_mol": {"ωB97M-V": 123.4, "PBE0-D3(BJ)": 111.6, "r²SCAN-D4": 101.1, "LC-ωPBE-D3(BJ)": 125.6, "ωB97M-V in C-PCM": 136.4}, "energy_without_thermal_terms_by_ωB97M-V_kJ_per_mol": 57.9, "note": "By ωB97M-V, with the thermal terms, it lies under a neighbouring minimum, and so is no barrier from that side.", "centre": "Si2", "centre's_charge": 1.36, "centre's_neighbours": [{"atoms": "Si2–Ge4", "group": "GeH₃, which leaves", "length_ang": 2.535, "bond_order": 0.74, "charge": -0.02}, {"atoms": "Si2–O1", "group": "OH", "length_ang": 1.703, "bond_order": 0.66, "charge": -0.86, "hydrogen_bonds_accepted": 1, "angle_from_the_leaving_atom": 94}, {"atoms": "Si2–O3", "group": "OH", "length_ang": 1.731, "bond_order": 0.61, "charge": -0.81, "hydrogen_bonds_accepted": 1, "angle_from_the_leaving_atom": 92}, {"atoms": "Si2–O8", "group": "OH", "length_ang": 1.792, "bond_order": 0.51, "charge": -0.84, "hydrogen_bonds_accepted": 1, "angle_from_the_leaving_atom": 178}, {"atoms": "Si2–H10", "group": "H", "length_ang": 1.494, "bond_order": 0.82, "charge": -0.23, "angle_from_the_leaving_atom": 88}], "other_changing_bonds": [{"atoms": "O6–H21", "length_ang": 1.206, "bond_order": 0.42}, {"atoms": "O7–H21", "length_ang": 1.213, "bond_order": 0.41}, {"atoms": "O7–H22", "length_ang": 1.078, "bond_order": 0.57}, {"atoms": "O8–H22", "length_ang": 1.399, "bond_order": 0.27}]}, {"point": "intermediate 2", "what": "an adduct", "molecules": "GeSiH₇O₃⁻ + 2 H₃O⁺ + H₂O", "free_energy_at_25_C_kJ_per_mol": {"ωB97M-V": 125.6, "PBE0-D3(BJ)": 116.7, "r²SCAN-D4": 107.9, "LC-ωPBE-D3(BJ)": 130.8, "ωB97M-V in C-PCM": 138.2}, "energy_without_thermal_terms_by_ωB97M-V_kJ_per_mol": 51.3, "centre": "Si2", "centre's_charge": 1.37, "centre's_neighbours": [{"atoms": "Si2–Ge4", "group": "GeH₃, which leaves", "length_ang": 2.546, "bond_order": 0.73, "charge": -0.03}, {"atoms": "Si2–O1", "group": "OH", "length_ang": 1.765, "bond_order": 0.54, "charge": -0.88, "hydrogen_bonds_accepted": 1, "angle_from_the_leaving_atom": 176}, {"atoms": "Si2–O3", "group": "OH", "length_ang": 1.721, "bond_order": 0.62, "charge": -0.82, "hydrogen_bonds_accepted": 1, "angle_from_the_leaving_atom": 92}, {"atoms": "Si2–O7", "group": "OH", "length_ang": 1.724, "bond_order": 0.62, "charge": -0.82, "hydrogen_bonds_accepted": 1, "angle_from_the_leaving_atom": 93}, {"atoms": "Si2–H10", "group": "H", "length_ang": 1.497, "bond_order": 0.81, "charge": -0.23, "angle_from_the_leaving_atom": 87}]}, {"point": "saddle 4", "what": "Between the two ends of its descents, H15 moves from O5 to O7.", "unstable_mode_per_cm": "419i", "that_mode_mostly_changes": ["O5–H15", "O7–H15"], "free_energy_at_25_C_kJ_per_mol": {"ωB97M-V": 121.7, "PBE0-D3(BJ)": 112.5, "r²SCAN-D4": 103.5, "LC-ωPBE-D3(BJ)": 125.2, "ωB97M-V in C-PCM": 130.6}, "energy_without_thermal_terms_by_ωB97M-V_kJ_per_mol": 52.7, "note": "By ωB97M-V, with the thermal terms, it lies under a neighbouring minimum, and so is no barrier from that side.", "centre": "Si2", "centre's_charge": 1.36, "centre's_neighbours": [{"atoms": "Si2–Ge4", "group": "GeH₃, which leaves", "length_ang": 2.523, "bond_order": 0.76, "charge": -0.0}, {"atoms": "Si2–O1", "group": "OH", "length_ang": 1.754, "bond_order": 0.55, "charge": -0.89, "hydrogen_bonds_accepted": 1, "angle_from_the_leaving_atom": 178}, {"atoms": "Si2–O3", "group": "OH", "length_ang": 1.714, "bond_order": 0.64, "charge": -0.83, "hydrogen_bonds_accepted": 1, "angle_from_the_leaving_atom": 93}, {"atoms": "Si2–O7", "group": "OH₂", "length_ang": 1.764, "bond_order": 0.55, "charge": -0.75, "hydrogen_bonds_accepted": 0, "angle_from_the_leaving_atom": 91}, {"atoms": "Si2–H10", "group": "H", "length_ang": 1.497, "bond_order": 0.82, "charge": -0.23, "angle_from_the_leaving_atom": 88}], "other_changing_bonds": [{"atoms": "O5–H15", "length_ang": 1.241, "bond_order": 0.39}, {"atoms": "O7–H15", "length_ang": 1.179, "bond_order": 0.44}]}, {"point": "intermediate 3", "what": "an adduct", "molecules": "GeSiH₈O₃ + H₃O⁺ + 2 H₂O", "free_energy_at_25_C_kJ_per_mol": {"ωB97M-V": 80.1, "PBE0-D3(BJ)": 81.2, "r²SCAN-D4": 77.3, "LC-ωPBE-D3(BJ)": 83.7, "ωB97M-V in C-PCM": 87.9}, "energy_without_thermal_terms_by_ωB97M-V_kJ_per_mol": 13.8, "centre": "Si2", "centre's_charge": 1.25, "centre's_neighbours": [{"atoms": "Si2–Ge4", "group": "GeH₃, which leaves", "length_ang": 2.399, "bond_order": 0.9, "charge": 0.15}, {"atoms": "Si2–O1", "group": "OH", "length_ang": 1.675, "bond_order": 0.73, "charge": -0.91, "hydrogen_bonds_accepted": 0, "angle_from_the_leaving_atom": 121}, {"atoms": "Si2–O3", "group": "OH", "length_ang": 1.714, "bond_order": 0.64, "charge": -0.82, "hydrogen_bonds_accepted": 1, "angle_from_the_leaving_atom": 117}, {"atoms": "Si2–O5", "group": "OH₂", "length_ang": 2.085, "bond_order": 0.28, "charge": -0.72, "hydrogen_bonds_accepted": 0, "angle_from_the_leaving_atom": 85}, {"atoms": "Si2–H10", "group": "H", "length_ang": 1.515, "bond_order": 0.81, "charge": -0.26, "angle_from_the_leaving_atom": 100}], "imaginary_modes_counted_as_real_per_cm": ["9i"]}, {"point": "saddle 5", "what": "Between the two ends of its descents, Si2–Ge4 breaks and H22 moves from O8 to O7.", "unstable_mode_per_cm": "80i", "that_mode_mostly_changes": ["Si2–Ge4", "O7–H22"], "free_energy_at_25_C_kJ_per_mol": {"ωB97M-V": 129.0, "PBE0-D3(BJ)": 130.6, "r²SCAN-D4": 123.7, "LC-ωPBE-D3(BJ)": 150.1, "ωB97M-V in C-PCM": 148.2}, "energy_without_thermal_terms_by_ωB97M-V_kJ_per_mol": 69.0, "centre": "Si2", "centre's_charge": 1.64, "centre's_neighbours": [{"atoms": "Si2–Ge4", "group": "GeH₃, which leaves", "length_ang": 3.311, "bond_order": 0.18, "charge": -0.37}, {"atoms": "Si2–O1", "group": "OH", "length_ang": 1.634, "bond_order": 0.78, "charge": -0.9, "hydrogen_bonds_accepted": 0, "angle_from_the_leaving_atom": 82}, {"atoms": "Si2–O3", "group": "OH", "length_ang": 1.658, "bond_order": 0.71, "charge": -0.85, "hydrogen_bonds_accepted": 1, "angle_from_the_leaving_atom": 74}, {"atoms": "Si2–O8", "group": "OH₂", "length_ang": 1.711, "bond_order": 0.59, "charge": -0.74, "hydrogen_bonds_accepted": 0, "angle_from_the_leaving_atom": 173}, {"atoms": "Si2–H10", "group": "H", "length_ang": 1.46, "bond_order": 0.86, "charge": -0.18, "angle_from_the_leaving_atom": 82}], "other_changing_bonds": [{"atoms": "O7–H22", "length_ang": 1.357, "bond_order": 0.29}, {"atoms": "O8–H22", "length_ang": 1.092, "bond_order": 0.53}], "other_imaginary_modes_counted_as_real_per_cm": ["119i"]}, "intermediate 1", "saddle 2", "the products' complex"], "barrier_at_25_C_kJ_per_mol": {"ωB97M-V": 129.0, "PBE0-D3(BJ)": 130.6, "r²SCAN-D4": 123.7, "LC-ωPBE-D3(BJ)": 150.1, "ωB97M-V in C-PCM": 148.2}}, "net_reaction": {"about": "That bond's reaction with the neutral reagent, between separate molecules in the continuum with no explicit water, each at 1 mol/L but for water, which is pure. Against eight measured equilibria, ωB97M-V's net reactions are 28 kJ/mol (109%) too favourable for the four in which HF replaces a borate's OH, and 6 (47%) off on average for the rest.", "smiles": "O + O[SiH](O)[GeH3] >> O[SiH](O)O + [GeH4]", "free_energy_at_25_C_kJ_per_mol": {"ωB97M-V": -113.5, "PBE0-D3(BJ)": -97.4, "r²SCAN-D4": -110.1, "LC-ωPBE-D3(BJ)": -104.4, "CCSD(T)": -109.9, "ωB97M-V in C-PCM": -118.1}, "energy_without_thermal_terms_by_ωB97M-V_kJ_per_mol": -98.0}, "other_saddles_or_held_points": {"about": "These are the structures' own B3LYP-D4 energies, with no thermal terms, above the reactants' complex. None is on the paths above.", "list": [{"between": ["intermediate 2", "intermediate 1"], "is_a_saddle": true, "energy_kJ_per_mol": 111.8, "changing_bonds_ang": ["Si–Ge 3.08"]}]}, "starts_in_the_search": 7753, "doubts": ["Some of these results are doubtful; see the notes after them."], "series": ["Si–GeH₃, with H or OH on the centre, in which what changes is the number of OH groups on the centre", "SiH(OH)₂–GeH₃ with each etchant"], "structures_ang": {"the separate cluster": ["O -0.442 -1.701 1.087", "Si 0.398 -0.875 -0.080", "O 1.960 -0.558 0.377", "Ge -0.744 1.148 -0.652", "H -0.823 -1.207 1.831", "H 0.532 -1.844 -1.187", "H 2.138 0.203 0.952", "H -0.826 2.081 0.575", "H -0.011 1.902 -1.780", "H -2.182 0.850 -1.123"], "the reactants' complex": ["O 1.186 0.563 1.131", "Si 0.224 1.816 0.627", "O 0.130 1.874 -1.038", "Ge -2.025 1.497 1.358", "O -0.203 -1.812 1.349", "O 0.481 -1.991 -1.188", "O 2.669 -0.681 -0.906", "O -0.968 -0.268 -2.363", "H 0.738 -0.301 1.300", "H 0.899 3.048 1.093", "H 0.895 2.192 -1.546", "H -2.100 1.462 2.897", "H -2.939 2.626 0.843", "H -2.553 0.152 0.816", "H 0.161 -2.027 -0.233", "H 0.062 -2.517 1.962", "H -1.147 -1.651 1.520", "H -0.148 -1.328 -1.683", "H 1.401 -1.530 -1.136", "H 3.429 -1.200 -0.598", "H 2.373 -0.153 -0.131", "H -0.656 0.568 -1.938", "H -1.909 -0.340 -2.135"], "saddle 1": ["O 0.488 0.251 -1.885", "Si -0.952 0.066 -1.113", "O -0.971 -0.908 0.252", "Ge -0.994 -2.725 -2.566", "O 2.022 1.006 2.284", "O -0.186 -0.327 2.576", "O 1.111 2.714 0.542", "O -0.919 1.578 -0.337", "H 0.767 -0.529 -2.391", "H -2.212 0.117 -1.859", "H -0.960 -1.863 0.064", "H 0.130 -3.323 -3.525", "H -1.354 -4.106 -1.853", "H -2.177 -2.769 -3.631", "H 2.350 1.413 3.105", "H -0.844 0.252 3.004", "H 2.744 0.437 1.964", "H -0.526 -0.556 1.617", "H 0.687 0.195 2.496", "H 1.738 2.863 -0.189", "H 1.544 2.076 1.203", "H 0.245 2.241 0.154", "H -1.731 1.896 0.088"], "intermediate 1": ["O -1.354 -0.548 1.524", "Si -2.329 -0.027 0.281", "O -3.281 1.206 0.767", "Ge 0.906 2.607 -0.176", "O -1.282 0.375 -0.919", "O 1.221 -0.465 1.499", "O 0.168 -1.226 -2.235", "O 1.885 -2.043 -0.477", "H -1.734 -0.759 2.393", "H -3.219 -1.090 -0.193", "H -2.899 2.009 1.155", "H 2.091 3.152 -1.085", "H 1.901 1.909 0.893", "H 0.726 3.928 0.690", "H 1.472 0.467 1.232", "H -0.470 -0.588 -1.715", "H -0.625 1.163 -0.746", "H 1.519 -1.085 0.751", "H 0.201 -0.500 1.535", "H -0.354 -1.968 -2.592", "H 0.850 -1.601 -1.574", "H 1.800 -2.984 -0.240", "H 2.807 -1.929 -0.769"], "saddle 2": ["O -1.348 -0.589 1.520", "Si -2.296 -0.028 0.266", "O -3.231 1.215 0.772", "Ge 0.885 2.535 -0.204", "O -1.232 0.390 -0.897", "O 1.212 -0.518 1.535", "O 0.167 -1.133 -2.217", "O 1.893 -2.046 -0.453", "H -1.752 -0.831 2.370", "H -3.220 -1.071 -0.195", "H -2.827 2.019 1.136", "H 1.990 3.032 -1.213", "H 1.880 1.935 0.899", "H 0.575 3.894 0.532", "H 1.472 0.410 1.293", "H -0.495 -0.479 -1.639", "H -0.474 1.257 -0.675", "H 1.518 -1.125 0.774", "H 0.186 -0.546 1.556", "H -0.357 -1.855 -2.607", "H 0.835 -1.544 -1.581", "H 1.798 -2.991 -0.240", "H 2.819 -1.933 -0.731"], "the products' complex": ["O -0.779 1.487 -0.067", "Si 0.835 1.842 -0.215", "O 1.665 0.623 -0.907", "Ge -1.337 -1.053 -2.882", "O -1.050 -0.770 1.361", "O 0.897 -1.890 0.032", "O 1.229 2.061 1.374", "O 0.186 0.286 3.286", "H -1.310 1.450 -0.880", "H 1.071 3.043 -1.025", "H 1.494 -0.299 -0.600", "H -2.171 -1.540 -4.080", "H 0.041 -1.737 -2.903", "H -1.154 0.473 -2.974", "H -1.143 0.050 0.792", "H -2.063 -1.401 -1.572", "H -0.348 -1.328 0.884", "H 1.537 -2.407 0.549", "H 0.639 -2.459 -0.713", "H 0.587 1.016 2.761", "H 2.154 2.246 1.601", "H -0.382 0.716 3.946", "H -0.596 -0.410 2.234"], "saddle 3": ["O 1.386 -0.869 -0.296", "Si 0.153 -0.264 -1.303", "O -1.400 -0.020 -0.579", "Ge -0.499 -2.560 -2.156", "O -1.945 1.513 1.269", "O 1.890 0.049 2.130", "O 0.623 2.024 1.611", "O 0.634 1.377 -0.769", "H 1.455 -1.835 -0.279", "H 0.357 0.157 -2.722", "H -2.012 -0.772 -0.597", "H -0.961 -3.707 -1.197", "H -1.665 -2.481 -3.196", "H 0.648 -3.231 -2.980", "H -1.726 0.830 0.446", "H 1.751 -0.387 1.231", "H -1.054 1.807 1.620", "H -2.396 1.019 1.978", "H 1.455 -0.520 2.789", "H 1.051 2.873 1.815", "H 1.273 1.076 2.000", "H 0.658 1.845 0.549", "H 0.324 2.076 -1.363"], "intermediate 2": ["O 1.628 0.209 -0.059", "Si 0.234 1.046 -0.746", "O -0.283 1.352 0.867", "Ge -1.697 2.395 -1.715", "O -0.011 -2.701 -0.496", "O 0.008 -0.177 2.835", "O -0.334 -0.420 -1.452", "O 1.382 -1.834 1.467", "H 2.377 0.173 -0.670", "H 1.142 1.934 -1.539", "H -1.135 1.806 0.947", "H -1.589 3.913 -1.348", "H -1.639 2.424 -3.278", "H -3.203 2.079 -1.427", "H -0.135 -1.744 -0.945", "H 0.489 -3.270 -1.109", "H 0.570 -2.538 0.332", "H -0.867 -0.515 3.100", "H 0.546 -0.958 2.439", "H -1.192 -0.375 -1.901", "H -0.126 0.494 2.030", "H 2.195 -2.247 1.798", "H 1.641 -1.045 0.871"], "saddle 4": ["O 1.587 0.159 -0.073", "Si 0.227 1.053 -0.727", "O -0.254 1.393 0.882", "Ge -1.686 2.365 -1.720", "O 0.056 -2.700 -0.641", "O 0.007 -0.161 2.864", "O -0.407 -0.450 -1.399", "O 1.347 -1.838 1.548", "H 2.338 0.118 -0.682", "H 1.151 1.890 -1.557", "H -1.095 1.868 0.972", "H -1.515 3.888 -1.422", "H -1.673 2.306 -3.280", "H -3.180 2.087 -1.354", "H -0.146 -1.545 -1.048", "H 0.648 -3.167 -1.255", "H 0.553 -2.607 0.218", "H -0.875 -0.488 3.121", "H 0.545 -0.954 2.455", "H -1.284 -0.437 -1.815", "H -0.115 0.512 2.074", "H 2.165 -2.204 1.921", "H 1.604 -1.088 0.917"], "intermediate 3": ["O -0.304 0.355 2.679", "Si 0.529 -0.514 1.514", "O 1.543 0.373 0.454", "Ge -0.287 -2.636 0.747", "O -0.994 0.277 0.330", "O -0.909 -0.335 -2.399", "O -1.089 2.953 0.301", "O 1.280 0.920 -1.961", "H 0.145 0.352 3.538", "H 1.664 -0.986 2.399", "H 2.481 0.345 0.704", "H 0.617 -3.786 1.252", "H -1.719 -2.926 1.255", "H -0.334 -2.741 -0.796", "H -1.548 0.019 -3.039", "H -1.032 0.020 -0.618", "H -1.050 1.274 0.346", "H 0.444 0.413 -2.263", "H -0.845 -1.289 -2.576", "H -0.263 3.323 0.651", "H -1.784 3.322 0.869", "H 1.411 0.694 -0.932", "H 2.044 0.572 -2.455"], "saddle 5": ["O 1.246 -0.491 -1.602", "Si -0.204 -0.045 -0.995", "O -0.776 -0.964 0.262", "Ge -1.142 -2.929 -2.323", "O 1.595 1.226 2.117", "O 0.046 -0.749 2.689", "O -0.445 3.626 -0.765", "O 0.236 1.363 -0.127", "H 1.208 -1.305 -2.136", "H -1.214 0.471 -1.914", "H -1.099 -1.860 0.020", "H -0.471 -4.343 -2.622", "H -1.655 -3.347 -0.848", "H -2.530 -3.247 -3.037", "H 1.534 2.014 2.685", "H 0.724 0.012 2.589", "H 2.545 1.032 2.028", "H -0.322 -0.914 1.745", "H 0.523 -1.551 2.977", "H 0.319 4.172 -1.018", "H -0.871 4.096 -0.027", "H -0.059 2.378 -0.399", "H 0.811 1.354 0.703"]}, "notes_on_the_results": {"doubts": ["For saddle 5: a further imaginary mode of 119i cm⁻¹ remained, though it was pushed along that mode and relaxed again."]}, "run_times": ["search by a learned potential (OrbMol-v2) plus a model of solvation, 2 runs (13 to 23 atoms): 310 to 1,270 s each on 16 vCPUs (AMD EPYC).", "convergence of saddles, with the descents to their ends, by B3LYP-D4 in C-PCM water, in PySCF, 8 runs (23 atoms): 242 to 1,480 s each on 8 vCPUs (AMD EPYC, Intel Xeon).", "relaxation of the lowest candidates by B3LYP-D4 in C-PCM water, in PySCF, 7 runs (23 atoms): 56 to 912 s each on 8 vCPUs (AMD EPYC, Intel Xeon).", "vibrations by B3LYP-D4 in C-PCM water, in PySCF, 10 runs (23 atoms): 455 to 689 s each on 16 vCPUs (AMD EPYC, Intel Xeon).", "def2-TZVPD single points in PySCF, in four functionals in SMD water, and in ωB97M-V also in C-PCM and a vacuum, 16 runs (3 to 23 atoms): 18 to 981 s each on 4 vCPUs (AMD EPYC, Intel Xeon).", "search by a learned potential (OrbMol-v2) plus a model of solvation, 4 runs (3 to 10 atoms): 10 to 215 s each on 4 vCPUs (AMD EPYC).", "relaxation of the lowest candidates by B3LYP-D4 in C-PCM water, in PySCF, 5 runs (3 to 13 atoms): 17 to 107 s each on 4 vCPUs (AMD EPYC).", "vibrations by B3LYP-D4 in C-PCM water, in PySCF, 5 runs (3 to 13 atoms): 7 to 149 s each on 4 vCPUs (AMD EPYC, Intel Xeon)."]}